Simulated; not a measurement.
{"film": "Ru", "face": "Ru(10-15)", "precursor": "RuO4", "co_reactants": ["Si2H6"], "about": "A calculated cycle of thermal atomic layer deposition (ALD), in growth on one face of the film itself, so it says nothing of nucleation on another material. Its values are calculated, and use a measurement only where they say so. The precursor and the process may never have been tried, and volatility wasn't calculated. * marks an adsorbed species, (g) a gas and (s) a solid. Formulas show which atoms are joined, and no multiple bonds.", "caveat": "In rev-vdW-DF2's tests of this slab with Cl, CO and an adatom, a finer k-mesh than the energies' moved an energy of adsorption by up to 0.01 eV (0.6%), a wider cell (where the site was the same) by 0.01 eV (0.6%), and more held layers by 0.13 eV (7.0%), where the percentages are of those energies' mean size.", "series": ["Thermal ALD on Ru(10-15) with Si2H6, in which the metal's precursor changes", "Thermal ALD on Ru(10-15) from RuO4, in which the co-reactant changes", "Thermal ALD from RuO4 and Si2H6, in which the film or its face changes"], "conditions": "RuO4 at 10 Pa for 2 s, then Si2H6 at 100 Pa for 10 s, each followed by 5 s in vacuum.", "method": {"slab": "The slab was cut from the crystal at rev-vdW-DF2's lattice (a = 2.711, c = 4.276 Å), and is 7.2 Å thick, with its lowest 50% of atoms held. It has narrow (0001) terraces, between steps of both close-packed sorts.", "dft": "Plane-wave PAW DFT in our DFT code. Each adsorbed fragment and each step was calculated alone on a slab about 11 to 14 Å wide. Learned potentials proposed poses and paths, and rev-vdW-DF2 gave the structures and the adsorbates' harmonic vibrations. r²SCAN+rVV10, optB88-vdW and RPBE are single points on those. optB88-vdW is close kin to rev-vdW-DF2, so their agreement shows little. RPBE has no dispersion, and can leave a molecule unbound on those structures, which acts as a false barrier to its landing, so its kinetics means little for bulky precursors.", "network": "The steps were listed by rule: the loss of each ligand, the scissions of small fragments, chosen transfers of H and of ligands, and the ways to volatile products. A step outside that list may be faster. A metal complex or silane that any of our cycles doses is taken only in the pose in which it lands, even where a step makes it on the face. Some have a form that is lower by 0.2 to about 2 eV, so such a step can be far too slow.", "rates": "Harmonic transition-state theory, on the adsorbates' own modes less a saddle's lowest, with those under 50 cm⁻¹ raised to that, and ideal gases with their full entropy. There's no tunnelling, and equivalent paths count once. Diffusion and a molecule's landing in its adsorbed state are assumed to have no barrier. An atom joins or leaves a solid, with no barrier, as a bare adatom. On a flat face a lone one usually lies well above the solid, so the last ligand may leave more easily at a real step or island. A metal atom can also do so with one of the face's O, as at a kink, and in a further run with one halogen. Either can give etching, which may or may not be real. Where DFT's layers of a compound film's own elements, or of Al or Zn, gather into islands, atoms also pass straight between those and the solids, which can speed etching as well as growth, though a step's values are a lone adatom's. Other atoms first have to leave theirs.", "simulation": "Our own mean-field rate equations, with 15 sites a nm² and nothing fitted to measurements, ran from the clean face for up to 100 cycles. Residues can go on building up for thousands, so even a growth that isn't marked as still changing may later fall, or stop. By-products never return, one with a metal, Si or B but no C or H leaves no faster than its vapour pressure in that functional allows (where it isn't also a reactant, and the calculated solids and 100 Pa of O2 can make it up; RPBE's is often many powers of ten above the others', and can give false etching), and the face keeps its structure. In a cycle, residues stay on top and block the face, and a solid that their chemical potentials favour is only noted. The precursor was also run by itself, on the steps that all its cycles on this face share, and once more with its metal's carbides, nitrides, oxides and phosphides free to grow and one atomic layer of the film within reach. Any carbon of its own can also become graphite, with no barrier, in a third such run, and in no other. In those three its own O, and its N except on a nitride, are crowded as its other fragments are. No other solid has a surface of its own, so the model can miss the growth of an oxide that ends a real window. The cycles ended sooner only where they repeated exactly, or were very slow to integrate. Any others are marked as still changing if their deposit varied by over 5% plus 0.005 atoms a nm² in the last 30, unless they swing. A swing's mean can depend on the time steps. Si or B that nothing takes up stays adsorbed, so its dose limits itself by assumption. Bare foreign adatoms that are under 1e-20 a site name no solid, unless the face also holds islands of them, or bare carbon chains.", "crowding": "A fragment's binding weakens as in DFT's layers of it, or of one with the same two or more atoms other than H, and steeply beyond the densest, which a small cell can make too sharp for a large ligand. Any other, and NH3, is raised by the layer's spreading pressure times its van der Waals footprint, and if it's volatile by at most its binding. Any attraction in DFT's layers is left out, unless single atoms gather into islands. A gas with a calculated vapour pressure counts as volatile above 1e-4 Pa, a sharp switch that can itself start or stop the growth. Only this cycle's own layers lend their curves, so another cycle on this face may crowd the same fragment differently. A molecule that may lie on top of the layer takes almost no room, so one that evaporates slowly can pile up past a layer. A metal complex's saddle is raised as its reactants are, and any other by the mean of its two sides. There are no hydrogen bonds between unlike species, so NH3 and H2O are hindered too much. In 5678 of our rev-vdW-DF2 calculations of a fragment or a saddle in a layer of another, made after this rule was chosen, the mean rise was 0.52 eV, and 0.80 eV by this rule, whose mean error was 0.50 eV (77% of the rises' mean size). 40% of those layers were of O, CO, Cl or F, and 75% on pure metals. A full layer can jam, since a step's products need their whole size in it, which can give a false lack of growth. Growth can be very sensitive to those sizes: making one residue 7% smaller cut one cycle's a hundredfold, and giving fragments that differ only in H their own sizes, in place of one, moved some onsets by over 200 K, in several functionals alike. The model also assumes that H crowds only H, that bare metal atoms crowd only each other, that a co-reactant's own O, N, halogen, Si, B, Al or Zn species crowd only each other (but for O beside a halide or oxide precursor), and that all the rest crowd each other. In DFT's layers those groups do crowd each other. The assumption stands in for a real layer's defects and for reactions on top of it, so the groups' amounts can add up to more than a real face holds. One further run has a single group."}, "checks_against_measurements": ["This model missed our pass mark against published processes (70% of each outcome right, and temperatures within 50 K, better than guessing their median and 75% in order). So did an earlier version, whose cases guided its changes. It ran at its own doses, on flat faces, and is fitted to no case, but wasn't built blind to any. Growth counted, self-limited or not, at any temperature that the paper tried, unless one foreign solid stayed favoured. The figures are rev-vdW-DF2's. Its new cases are too few for a pass. Of 6 processes that grew the metal, it grew it in 3, but all of those are just old cases with one more dose. In 6 that grew an oxide or a nitride, it grew no metal, but nothing else either. For 7 precursors, its temperatures of decomposition were a mean 219 K from the published ones (42% of the absolute temperature; +162 K with its sign), or 120 K (23%; +40 K) if their carbon can become graphite, against 85 K for guessing their median. Many of the published ones are only upper bounds, and one is disputed. On the old cases, which are no test of the changes, it grew the metal in 19 of the 24 that did (RPBE in 4, and rev-vdW-DF2 in 2 if every adsorbate crowds every other), and wrongly in 3 of the 11 that didn't. It was off by 78 K (16%; +58 K) in 18 lowest reported temperatures of growth, against 47 K for guessing, and by 267 K (50%; +255 K) in 8 of decomposition, or 126 K (24%; +37 K) with graphite, against 86 K. Temperatures outside 50 to 650 °C count as those ends, and without graphite 9 of the 15 precursors didn't decompose below 650 °C. Most of the processes that grew the metal burn the ligands of Ru, Rh or Ir, and none confirms the model's growth from a chloride, or of a silicide or an aluminide.", "Against the tabulated enthalpies of 26 whole reactions of 12 precursors (halides, carbonyls and RuO₄), for each molecule of precursor, the mean absolute error was 1.57 eV (47% of the mean size) in rev-vdW-DF2, 1.59 (47%) in r²SCAN+rVV10, 1.94 (57%) in optB88-vdW and 1.76 (52%) in RPBE. Every one was too far uphill in every method, so the methods' spread doesn't show this error. VASP repeated three of them in all but RPBE, and was a further 0.05 to 0.36 eV uphill (2% to 13% of the error). In rev-vdW-DF2, 93 differences between them of over 0.3 eV (5.1 on average) were 15% off, and 95% had the right sign. So rev-vdW-DF2 missed our pass mark (0.5 eV and 15%). For 3 that burn two precursors' ligands, the mean absolute error was 5.53 eV (8.9% of the mean size) in rev-vdW-DF2, 4.46 (7.1%) in r²SCAN+rVV10, 5.67 (9.1%) in optB88-vdW and 4.88 (7.8%) in RPBE. So rev-vdW-DF2 missed our pass mark (the same).", "Against 15 barriers of small molecules on Ru, Rh, Ir and NiAl, derived from measurements (three are those of functionals that match molecular beams, one of them RPBE), the mean absolute error was 0.41 eV (46% of the mean size) in rev-vdW-DF2, 0.50 (55%) in r²SCAN+rVV10, 0.35 (39%) in optB88-vdW and 0.16 (18%) in RPBE. On average rev-vdW-DF2 put the 7 from the gas 0.56 eV (77%) too low, the 5 splittings on the surface 0.29 eV (31%) too low and the 3 recombinations 0.28 eV (22%) too high. In rev-vdW-DF2, 29 differences between them of over 0.2 eV (0.87 on average) were 58% off, and 86% had the right sign. So rev-vdW-DF2 missed our pass mark (0.2 eV and 25%, with differences under 50% off and 85% right in sign). RPBE met it. Trends between faces are barely tested. No measured case had a halogen, a precursor or a large ligand, or was on Mo or a silicide.", "Against 9 binding energies of H, O and small molecules on Ru, Rh and Ir, derived from measurements, the mean absolute error was 0.33 eV (29% of the mean size) in rev-vdW-DF2, 0.49 (43%) in r²SCAN+rVV10, 0.33 (29%) in optB88-vdW and 0.29 (25%) in RPBE. In rev-vdW-DF2, all of them were too strong. RPBE's error is mostly that of NH₃ and two alkanes, which it binds too weakly or not at all. In rev-vdW-DF2, 7 differences between them of over 0.2 eV (0.61 on average) were 25% off, and 100% had the right sign. So rev-vdW-DF2 missed our pass mark (0.2 eV and 25%, with differences under 50% off and 85% right in sign). Trends between faces are barely tested. No measured case had a halogen, a precursor or a large ligand, or was on Mo or a compound."], "this_network": {"fragments": 27, "steps": {"with a saddle": 26, "with no saddle on their lowest proposed path": 4, "with an estimated top": 1, "dropped, since a fragment of theirs falls apart by itself": 3}, "layers": 6}, "how_steps_are_given": "Each functional's list is the reaction energy and the barrier (electronic, in eV), and log10 of the rate constant per second at 200, 300 and 400 °C. All are for the bare face, and count from reactants that lie apart, so crowding changes them. A rate is the constant times each reactant's coverage, and a landing's is for one site at its dose's pressure. The bonds and the prefactor are rev-vdW-DF2's, and the prefactor goes with the electronic barrier at 300 °C. The lists of fastest steps rank only scissions, chosen transfers and desorption, and not additions or most other reverse steps, which may be faster.", "cycle": {"simulation": "rev-vdW-DF2's at 400 °C", "outcome": "no growth of Ru, with solid SiO2 favoured; the precursor by itself deposits more if its residues can form RuO2", "route": "A closed route for one unit of film, which doesn't run at any useful rate. It's pieced together from the commonest steps in any of that simulation's cycles, with a preference for taking up a co-reactant and for ordinary by-products.", "net": {"reaction": "RuO4(g) + 4/5 Si2H6(g) → Ru(s) + 8/5 SiO(g) + 12/5 H2O(g)", "electronic energy, and free energy at 200, 300 and 400 °C with each gas at 1 bar, in eV": {"rev-vdW-DF2": [-4.4, -5.65, -5.97, -6.29], "r²SCAN+rVV10": [-4.48, -5.73, -6.05, -6.36], "optB88-vdW": [-4.23, -5.48, -5.8, -6.12], "RPBE": [-3.91, -5.16, -5.48, -5.79]}, "agreement": "The functionals agree on the sign at 300 °C, where they differ by up to 0.57 eV, or 10% of its mean size.", "by_other_methods": {"about": "Enthalpy at 298 K, partly from measurement. The gases and the solid's free atoms are in each method, in Gaussians, with rev-vdW-DF2's vibrations. The atoms condense by their elements' measured enthalpies of sublimation (CRC Handbook, 2000), and a compound forms from its elements in rev-vdW-DF2. It has no spin–orbit coupling, whose lowering of a heavy atom would put deposition further downhill. No rate or simulation uses it. Against the tabulated enthalpies of 12 reductions of gaseous halides and oxides by H₂, the mean absolute error was 0.46 eV (20% of the mean size) in ωB97M-V, 0.55 (23%) in ωB97M(2) and 0.35 (15%) in CCSD(T). So ωB97M-V missed our pass mark (0.5 eV and 15%). On the 26 reactions by which the slabs' methods were checked, the mean absolute error was 0.72 eV (21% of the mean size) in ωB97M-V, 0.85 (25%) in ωB97M(2) and 0.32 (9.4%) in CCSD(T). On the 3 that burn ligands, the mean absolute error was 1.68 eV (2.7% of the mean size) in ωB97M-V, 1.68 (2.7%) in ωB97M(2) and 0.32 (2.1%) in CCSD(T) (on the 1 that gave a value). No scored case had Rh or Ir.", "enthalpy_at_25_°C_eV": {"CCSD(T)": -6.1, "ωB97M-V": -7.86, "ωB97M(2)": -5.51}}}, "doses": [{"dose": "RuO4", "sum": "RuO4(g) → RuO4*", "steps": [{"step": "RuO4(g) → RuO4*", "rev-vdW-DF2": [-6.56, 0.0, 3.8, 3.8, 3.7], "r²SCAN+rVV10": [-7.36, 0.0, 3.8, 3.8, 3.7], "optB88-vdW": [-6.55, 0.0, 3.8, 3.8, 3.7], "RPBE": [-4.66, 0.0, 3.8, 3.8, 3.7]}]}, {"dose": "Si2H6", "sum": "RuO4* + 4/5 Si2H6(g) → Ru(s) + 8/5 SiO(g) + 12/5 H2O(g)", "steps": [{"step": "RuO4* → RuO3* + O*, with no saddle by assumption", "note": "Many starts of RuO4* fell apart as they relaxed on the learned potential PET-MAD, so the simulation lets it split and rejoin with no saddle, beside any path that has one. DFT didn't test that.", "reaction_energy_eV": {"rev-vdW-DF2": -0.93, "r²SCAN+rVV10": -0.97, "optB88-vdW": -0.92, "RPBE": -1.08}}, {"step": "Si2H6(g) → SiHSiH* + 4 H*", "times": "4/5", "note": "No minimum was found for Si2H6*, whose pieces stand for it.", "rev-vdW-DF2": [-7.56, 0.0, 5.0, 5.0, 4.9], "r²SCAN+rVV10": [-8.47, 0.0, 5.0, 5.0, 4.9], "optB88-vdW": [-7.05, 0.0, 5.0, 5.0, 4.9], "RPBE": [-6.24, 0.0, 5.0, 5.0, 4.9]}, {"step": "RuO3* → RuO2* + O*", "rev-vdW-DF2": [-1.0, 0.16, 11.2, 11.5, 11.8], "r²SCAN+rVV10": [-1.1, 0.15, 11.4, 11.7, 11.9], "optB88-vdW": [-0.95, 0.16, 11.3, 11.6, 11.8], "RPBE": [-1.06, 0.15, 11.4, 11.6, 11.8], "bonds_at_the_saddle": "Ru–O 2.48 Å", "log10_prefactor": 13.0}, {"step": "RuO2* → RuO* + O*", "rev-vdW-DF2": [-0.58, 0.34, 9.1, 9.7, 10.2], "r²SCAN+rVV10": [-0.63, 0.37, 8.8, 9.5, 9.9], "optB88-vdW": [-0.56, 0.34, 9.1, 9.8, 10.2], "RPBE": [-0.62, 0.41, 8.4, 9.2, 9.7], "bonds_at_the_saddle": "Ru–O 2.39 Å", "log10_prefactor": 12.7}, {"step": "SiHSiH* → 2 SiH*", "times": "4/5", "rev-vdW-DF2": [-0.17, 0.86, 4.3, 5.8, 6.9], "r²SCAN+rVV10": [-0.21, 1.0, 2.8, 4.6, 5.9], "optB88-vdW": [-0.13, 0.81, 4.8, 6.3, 7.3], "RPBE": [-0.11, 0.9, 3.9, 5.5, 6.6], "bonds_at_the_saddle": "Si–Si 4.06 Å", "log10_prefactor": 13.4}, {"step": "RuO* → Ru(s) + O*, as at a kink, with no saddle by assumption", "reaction_energy_eV": {"rev-vdW-DF2": -0.44, "r²SCAN+rVV10": -0.44, "optB88-vdW": -0.43, "RPBE": -0.41}}, {"step": "SiH* → Si* + H*", "times": "8/5", "rev-vdW-DF2": [-0.42, 0.02, 13.0, 13.1, 13.1], "r²SCAN+rVV10": [-0.44, 0.02, 13.0, 13.1, 13.1], "optB88-vdW": [-0.43, 0.02, 13.0, 13.1, 13.1], "RPBE": [-0.41, 0.02, 13.0, 13.1, 13.1], "bonds_at_the_saddle": "Si–H 2.08 Å", "log10_prefactor": 13.3}, {"step": "Si* + O* → SiO*", "times": "8/5", "rev-vdW-DF2": [0.22, 1.29, -0.8, 1.6, 3.2], "r²SCAN+rVV10": [0.21, 1.46, -2.6, 0.1, 2.0], "optB88-vdW": [0.18, 1.28, -0.6, 1.7, 3.4], "RPBE": [0.27, 1.4, -2.0, 0.6, 2.5], "bonds_at_the_saddle": "O–Si 2.89 Å", "log10_prefactor": 12.9}, {"step": "SiO* → SiO(g)", "times": "8/5", "rev-vdW-DF2": [4.18, 4.18, -27.2, -19.6, -14.2], "r²SCAN+rVV10": [4.82, 4.82, -34.0, -25.2, -19.0], "optB88-vdW": [4.0, 4.0, -25.3, -18.0, -12.9], "RPBE": [3.49, 3.49, -19.9, -13.5, -9.1], "log10_prefactor": 17.2}, {"step": "H* + O* → OH*", "times": "12/5", "rev-vdW-DF2": [0.39, 1.27, 0.4, 2.7, 4.3], "r²SCAN+rVV10": [0.43, 1.38, -0.8, 1.6, 3.4], "optB88-vdW": [0.38, 1.32, -0.2, 2.2, 3.9], "RPBE": [0.34, 1.34, -0.4, 2.0, 3.7], "bonds_at_the_saddle": "O–H 1.42 Å", "log10_prefactor": 13.8}, {"step": "OH* + H* → H2O*", "times": "12/5", "rev-vdW-DF2": [0.83, 1.33, -0.3, 2.0, 3.7], "r²SCAN+rVV10": [0.91, 1.45, -1.6, 1.0, 2.8], "optB88-vdW": [0.84, 1.39, -0.9, 1.5, 3.3], "RPBE": [0.77, 1.46, -1.8, 0.8, 2.7], "bonds_at_the_saddle": "O–H 1.33 Å", "log10_prefactor": 13.7}, {"step": "H2O* → H2O(g)", "times": "12/5", "rev-vdW-DF2": [0.84, 0.84, 6.6, 8.0, 9.0], "r²SCAN+rVV10": [1.0, 1.0, 4.9, 6.6, 7.8], "optB88-vdW": [0.83, 0.83, 6.7, 8.1, 9.0], "RPBE": [0.41, 0.41, 11.2, 11.8, 12.2], "log10_prefactor": 15.4}]}]}, "competing_reactions": {"fastest_steps_of_each_reactant_and_ligand": {"RuO4*": [{"step": "RuO4* → RuO3* + O*, with no saddle by assumption", "values": "as above"}, {"step": "RuO4* → RuO3* + O*", "rev-vdW-DF2": [-0.93, 0.1, 11.9, 12.1, 12.2], "r²SCAN+rVV10": [-0.97, 0.1, 11.9, 12.0, 12.2], "optB88-vdW": [-0.92, 0.1, 11.9, 12.1, 12.2], "RPBE": [-1.08, 0.09, 12.0, 12.2, 12.3], "bonds_at_the_saddle": "Ru–O 2.46 Å", "log10_prefactor": 12.9}, {"step": "RuO4* → RuO4(g)", "rev-vdW-DF2": [6.56, 6.56, -52.1, -40.0, -31.6], "r²SCAN+rVV10": [7.36, 7.36, -60.6, -47.0, -37.5], "optB88-vdW": [6.55, 6.55, -52.0, -39.9, -31.5], "RPBE": [4.66, 4.66, -31.9, -23.3, -17.4], "log10_prefactor": 17.7}]}, "the_precursor_alone": {"about": "One dose and purge of the precursor on the clean face at 400 °C, in rev-vdW-DF2's simulation.", "gases_given_off_less_taken_up_per_nm2": {"RuO4(g)": -4.2, "O2(g)": 0.28, "RuO3(g)": 0.018}, "left_on_each_nm2": {"RuO4*": 4.0, "O*": 0.36}, "one_of_its_routes": "RuO4(g) → RuO4*", "steps": [{"step": "RuO4(g) → RuO4*", "values": "as above"}]}, "by_thermodynamics": {"about": "Each reactant's most favourable overall reaction by itself or with the film, whatever its rate, among the calculated solids and this network's gases, by rev-vdW-DF2's free energy at 300 °C.", "RuO4": {"reaction": "Ru(s) + RuO4(g) → 2 RuO2(s)", "electronic energy, and free energy at 200, 300 and 400 °C with each gas at 1 bar, in eV": {"rev-vdW-DF2": [-3.74, -2.61, -2.39, -2.17], "r²SCAN+rVV10": [-4.71, -3.58, -3.36, -3.14], "optB88-vdW": [-4.13, -3.0, -2.77, -2.55], "RPBE": [-1.54, -0.41, -0.18, 0.04]}, "agreement": "The functionals agree on the sign at 300 °C, where they differ by up to 3.18 eV, or 146% of its mean size."}, "Si2H6": {"reaction": "2 Ru(s) + Si2H6(g) → 2 RuSi(s) + 3 H2(g)", "electronic energy, and free energy at 200, 300 and 400 °C with each gas at 1 bar, in eV": {"rev-vdW-DF2": [-2.89, -3.89, -4.07, -4.26], "r²SCAN+rVV10": [-3.13, -4.13, -4.31, -4.5], "optB88-vdW": [-2.43, -3.43, -3.61, -3.8], "RPBE": [-2.54, -3.54, -3.72, -3.91]}, "agreement": "The functionals agree on the sign at 300 °C, where they differ by up to 0.70 eV, or 18% of its mean size."}}, "decomposition_in_the_gas": {"method": "Single points in Gaussian bases in our DFT code, on PBE0-D3(BJ) structures, for the single steps that a search with the learned potential OrbMol-v2 found likeliest. Saddles have transition-state theory's rates, and bonds that break without one a ceiling, from rejoining at every collision. The rates are for 10 Pa of the vapour in 100 Pa of N2, and are forward ones alone, so less is lost where the products rejoin. Surfaces, chains and routes of several steps aren't counted, and can be far faster. Against 5 measured rates of silanes' and aluminium alkyls' eliminations at high pressure, the rates were off by a mean factor of 18.1 in ωB97M-V, 19.8 in PBE0-D3(BJ) and 86.0 in r²SCAN-D4. As free-energy barriers, in ωB97M-V, 8 differences between them of over 0.2 eV (0.68 on average) were 29% off, and 100% had the right sign. So ωB97M-V missed our pass mark (tenfold, with differences under 50% off and 85% right in sign). No transition metal's rate was checked, nor the slowing at low pressure. These rates aren't in the simulation.", "RuO4": {"fastest_at_400_°C": "RuO4 → RuO3 + O", "doubts": ["Some of these results are doubtful; see the notes after them."], "log10 of a ceiling on the calculated channels' forward rate per second at 200, 300 and 400 °C": {"ωB97M-V": [-20.2, -14.3, -10.3], "PBE0-D3(BJ)": [-25.2, -18.4, -13.7], "r²SCAN-D4": [-33.4, -25.1, -19.3], "ωB97M(2)": [-27.5, -20.3, -15.3], "CCSD(T)": [-25.0, -18.2, -13.6]}, "notes_on_the_results": {"doubts": ["The total lacks RuO4 → RuO2 + O2, which has no rate but may be faster."]}}, "Si2H6": {"fastest_at_400_°C": "Si2H6 → SiH4 + SiH2", "doubts": ["Some of these results are doubtful; see the notes after them."], "log10 of the calculated channels' forward rate per second at 200, 300 and 400 °C": {"ωB97M-V": [-7.6, -3.8, -1.2], "PBE0-D3(BJ)": [-9.8, -5.4, -2.5], "r²SCAN-D4": [-9.9, -5.5, -2.6], "ωB97M(2)": [-8.0, -4.1, -1.5], "CCSD(T)": [-8.0, -4.1, -1.5]}, "notes_on_the_results": {"doubts": ["This molecule is one of the check's. At 327 °C and high pressure, ωB97M-V's rate for single molecules is 25 times too fast."]}}}}, "simulated_growth": {"about": "Simulated every 25 °C. Growth is the metal's atoms a nm² in the last cycle, and counts from 0.15. It's unlimited, as in chemical vapour deposition, if it's over 30 or if a dose of the precursor by itself still deposits over a quarter as much after 200 to 1,900 s of it, on the shared steps, which lack any traps or routes that this cycle's add. That deposit may then still be changing, by tenfold or more. What one reactant deposits otherwise is named at about that share, and etching is a net loss of the metal. Such rates assume an endless supply of gas. Self-limited growth needn't be saturated, since the cycle may clear the residues that stop a reactant by itself. A window is where growth is self-limited, the metal's share of the deposit is within 9 at.% of the film's, the precursor doesn't go on depositing with its residues, and no foreign solid is named. One is named only if it's favoured at the end of every dose (in unlimited growth, of the precursor's), among the elements and the incomplete set of compounds, nearly all binary, that were calculated. The face also has to hold over one atom a nm² of each of its foreign elements, even if only in whole ligands, so a solid may be favoured within a window too. Of several, the one that gains most for each of its atoms is named, though another may be more stable. All four functionals put every checked deposition from a halide, a carbonyl or RuO4 too far uphill, by about half of its enthalpy's mean size, so a lack of growth, or etching, may be false even where they agree.", "doubt": "In the model all sites are alike, and each fragment and top has the best place that was found, so on this face every site can act as the step's edge, and the terraces have no paths of their own. RuO3 or SiO leaves as fast as its vapour pressure in the model allows at 425 to 650 °C in rev-vdW-DF2; 625 to 650 °C in r²SCAN+rVV10; 450 to 650 °C in optB88-vdW; 425 to 550 °C in RPBE. That rate is an upper bound, and the pressure can be several powers of ten off, so any etching, onset or end of growth there is unsure. Up to 400 °C the film is etched as RuO3 in only some functionals (225 to 400 °C in RPBE), so that may be their error. At 225 °C that gas's vapour pressure is about 1e-12 Pa in rev-vdW-DF2, 1e-19 Pa in r²SCAN+rVV10, 1e-13 Pa in optB88-vdW and 1e2 Pa in RPBE. In rev-vdW-DF2 at 50 to 625 °C the cycles leave over 1.5 units of adsorbed oxide on each nm². It's crowded by its footprint, a rough rule on which the growth can depend strongly. Near or below the simulated amounts of Si*, DFT's layers rebuild the face or react, so their saturation is unsure, and a real face may go on reacting.", "rev-vdW-DF2": {"outcomes": {"50 to 350 °C": "no growth of Ru, with solid SiO2 favoured", "375 to 425 °C": "no growth of Ru, with solid SiO2 favoured; the precursor by itself deposits more if its residues can form RuO2", "450 to 650 °C": "unlimited growth, with solid SiO2 favoured; the precursor by itself deposits more if its residues can form RuO2"}, "°C": [100, 150, 200, 250, 300, 350, 400], "Ru from the precursor alone": [0, 0.011, 0, 0, 0, 0.029, 0.073], "the same if its residues can form solids": [0, 0.011, 0.019, 0, 0, 0.1, 0.98], "at_400_°C_where_the_cycles_give_no_growth": {"left_on_each_nm2": {"Si*": 22, "RuO4*": 3.9, "O*": 0.39}}}, "r²SCAN+rVV10": {"outcomes": {"50 to 400 °C": "no growth of Ru, with solid SiO2 favoured", "425 to 650 °C": "unlimited growth, with solid SiO2 favoured; the precursor by itself deposits more if its residues can form RuO2"}, "°C": [100, 150, 200, 250, 300, 350, 400], "Ru from the precursor alone": [0, 0, 0, 0, 0, 0.0083, 0.073], "the same if its residues can form solids": [0, 0, 0.029, 0, 0, 0.013, 0.13], "at_400_°C_where_the_cycles_give_no_growth": {"left_on_each_nm2": {"Si*": 23, "RuO4*": 4.2, "O*": 0.39}, "most_limiting_step": "O2* → O2(g), in the dose and purge of RuO4. Its barrier on the bare face is 2.80 eV. Made ten times faster both ways, it raises the growth a few cycles later from 0.12 to 0.23, the most of 4 tried that pile up no residue. Over the last 20 of 200 more cycles the mean growth is 0.23 with that haste, and 0.12 without."}}, "optB88-vdW": {"outcomes": {"50 to 350 °C": "no growth of Ru, with solid SiO2 favoured", "375 to 450 °C": "no growth of Ru, with solid SiO2 favoured; the precursor by itself deposits more if its residues can form RuO2", "475 to 650 °C": "unlimited growth, with solid SiO2 favoured; the precursor by itself deposits more if its residues can form RuO2"}, "°C": [100, 150, 200, 250, 300, 350, 400], "Ru from the precursor alone": [0, 0.018, 0, 0, 0, 0.0058, 0.029], "the same if its residues can form solids": [0, 0.019, 0, 0, 0, 0.026, 1.2], "at_400_°C_where_the_cycles_give_no_growth": {"left_on_each_nm2": {"Si*": 20, "RuO4*": 4.0, "O*": 0.23}, "most_limiting_step": "O2* → O2(g), in the dose and purge of RuO4. Its barrier on the bare face is 2.86 eV. Made ten times faster both ways, it raises the growth a few cycles later from 0.025 to 0.05, the most of 4 tried that pile up no residue. Over the last 20 of 200 more cycles the mean growth is 0.051 with that haste, and 0.027 without."}}, "RPBE": {"outcomes": {"50 to 200 °C": "no growth of Ru, with solid SiO2 favoured", "225 to 475 °C": "etching, with solid SiO2 favoured", "500 °C": "etching, with solid Ru2Si3 favoured", "525 °C": "etching, with solid RuSi favoured", "550 to 650 °C": "etching"}, "°C": [100, 150, 200, 250, 300, 350, 400], "Ru from the precursor alone": [0, -0.023, -0.11, -0.36, -3.0, -15, -58], "at_200_°C_where_the_cycles_give_no_growth": {"left_on_each_nm2": {"Si*": 19, "RuO4*": 3.5, "RuO3*": 0.56}}}, "rev-vdW-DF2, if every adsorbate crowds every other": {"50 to 125 °C": "no growth of Ru", "150 to 225 °C": "no growth of Ru, with solid RuO2 favoured", "250 to 350 °C": "no growth of Ru, with solid SiO2 favoured", "375 to 575 °C": "no growth of Ru, with solid SiO2 favoured; the precursor by itself deposits more if its residues can form RuO2", "600 to 650 °C": "unlimited growth, with solid SiO2 favoured; the precursor by itself deposits more if its residues can form RuO2"}}, "one_simulated_cycle": {"about": "Cycle 100 of rev-vdW-DF2's simulation at 400 °C, on each nm². Only the largest amounts are given.", "doses": [{"dose": "RuO4", "gases_given_off_less_taken_up": {"O2(g)": 0.17, "RuO4(g)": -0.16, "RuO3(g)": 0.018}, "left_after_its_purge": {"Si*": 22, "RuO4*": 4.0, "O*": 0.36}}, {"dose": "Si2H6", "gases_given_off_less_taken_up": {"RuO4(g)": 0.063}, "left_after_its_purge": {"Si*": 22, "RuO4*": 3.9, "O*": 0.39}}]}, "simulated_window_up_to_400_°C": {"rev-vdW-DF2": "none", "r²SCAN+rVV10": "none", "optB88-vdW": "none", "RPBE": "none", "agreement": "No functional has one.", "rev-vdW-DF2, if every adsorbate crowds every other": "none"}}